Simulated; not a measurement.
{"formula": "Bi2ZnF8", "space_group": "C2/m", "property": "dielectric response", "method": {"name": "r²SCAN perturbation theory, at 0 K", "program": "dft", "known_error": "In our tests of r²SCAN on salts of Pb or Bi, without spin–orbit coupling, the static permittivity was typically 17% from the measured one and up to 68% (12 crystals), and no electronic permittivity under 10 was compared with a measurement."}, "notes": ["The indices and the reflectance, at normal incidence, hold well below the gap and above the vibrations, and the polarisability is by Clausius and Mossotti's relation. A single permittivity is a mean over directions, and the single index and the reflectance follow from the mean electronic permittivity. The principal indices are listed lowest first, and the birefringence is their spread.", "Tensors have x along a and y in the plane of a and b, and a Born tensor is that of the atom at its site's listed position, with a row for each direction of the field. An element's sites are numbered in the structure's order.", "The listed frequencies are harmonic, at Γ and transverse, with each degenerate set given once. Stability away from Γ wasn't calculated.", "The remaining notes are on the crystal's structure and ground state.", "Without spin–orbit coupling, the gap in r²SCAN of a compound of Pb, Bi or Po can be far wider than the real one, as it is in PbTe and Bi₂Te₃.", "With spin–orbit coupling a gap in r²SCAN is usually too narrow, so it needn't be nearer the real one than the gap without."], "structure": {"cell": {"a": 9.821, "b": 7.3, "c": 4.714, "beta": 109.96}, "sites": [["Bi", "4i", 0.3223, 0, 0.6485], ["Zn", "2a", 0, 0, 0], ["F", "4i", 0.1286, 0, 0.7573], ["F", "4i", 0.4107, 0, 0.1607], ["F", "8j", 0.1421, 0.1887, 0.2618]], "relaxed_in": "r²SCAN", "starting_structure": "a calculated one from the Alexandria database"}, "values": {"static_permittivity": 18.7, "electronic_permittivity": 2.93, "ionic_permittivity": 15.8, "refractive_index": 1.71, "principal_refractive_indices": [1.691, 1.72, 1.725], "birefringence": 0.034, "reflectance_below_the_gap": 0.069, "electronic_polarisability_Å3_per_formula_unit": 14.9, "static_permittivity_tensor": [[12.6, 0, 5.4], [0, 24.4, 0], [5.4, 0, 19.1]], "electronic_permittivity_tensor": [[2.92, 0, 0.06], [0, 2.96, 0], [0.06, 0, 2.92]], "born_charges_e": [{"site": "Bi", "mean": 4.38, "tensor": [[4.18, 0, 0.38], [0, 4.65, 0], [0.29, 0, 4.32]]}, {"site": "Zn", "mean": 2.61, "tensor": [[2.93, 0, -0.04], [0, 2.4, 0], [0.24, 0, 2.52]]}, {"site": "F1", "mean": -1.26, "tensor": [[-2.31, 0, 0.52], [0, -0.61, 0], [0.54, 0, -0.87]]}, {"site": "F2", "mean": -1.5, "tensor": [[-1.61, 0, -0.14], [0, -0.5, 0], [0, 0, -2.4]]}, {"site": "F3", "mean": -1.46, "tensor": [[-0.86, 0.01, -0.37], [0.02, -2.37, -0.04], [-0.47, 0.06, -1.16]]}], "infrared_active_frequencies_cm-1": [103, 104, 133, 147, 151, 185, 188, 190, 207, 227, 253, 291, 312, 422, 495], "permittivity_that_each_adds": [1.59, 2.16, 4.55, 0.17, 3.09, 2.04, 0.0, 0.93, 0.45, 0.01, 0.04, 0.01, 0.4, 0.09, 0.24], "other_optical_frequencies_cm-1": [81, 103, 111, 112, 127, 137, 200, 210, 234, 243, 267, 287, 301, 383, 531], "highest_polar_longitudinal_frequency_cm-1": 576}, "ground_state": {"method": "r²SCAN", "program": "dft", "energy_above_hull_meV_per_atom": 25, "magnetic_order": "none"}, "notes_on_the_results": {"notes": ["Of the 15.8 that the ions add to the mean permittivity, 4.55 comes from the vibration at 133 cm⁻¹ (kinetic energy 85% F and 14% Bi), 3.09 from that at 151 cm⁻¹ (74% F and 20% Bi) and 2.16 from that at 104 cm⁻¹ (79% F and 15% Bi). The lowest vibration that adds 0.1 or more is at 103 cm⁻¹ (75% F, 14% Bi and 11% Zn), and adds 1.59. The polar vibrations' mean frequency, weighted by what each adds and taken over inverse squares, is 136 cm⁻¹.", "The lowest optical vibration's kinetic energy is 88% Bi and 12% F, and the highest one's 98% F.", "The structure's symmetry forbids piezoelectricity."]}, "run_times": {"this_property": ["r²SCAN DFPT Γ-point phonons, permittivity and Born charges with their ground state (11 atoms, 60 k-points, further k-points of its own for the field's response): 24 s on 16 vCPUs (Intel Xeon)."]}}